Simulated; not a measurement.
{"formula": "ZnIn2F4", "space_group": "I4/mmm", "property": "spin–orbit splittings at the band edges", "method": {"name": "r²SCAN with spin–orbit coupling", "program": "dft", "known_error": "In our tests on 11 semiconductors with no atom heavier than tellurium, r²SCAN's split-off energies were typically 5% under the measured ones (in Carrier and Wei, arXiv:cond-mat/0403409), while its gaps are usually too narrow, and its spin splittings have had only one test against measurement (Sakano et al., arXiv:1205.3005)."}, "notes": ["The bands, and so the gap, were made self-consistent with spin–orbit coupling, with no atom moved.", "The crystal has an inversion, which with time reversal keeps every level twofold, so no band's spins are split.", "Coordinates of k are in the reciprocal axes of the conventional cell.", "The remaining notes are on the crystal's structure and ground state.", "The gap of a halide in r²SCAN is typically 25 to 35% too narrow, by our tests."], "structure": {"cell": {"a": 4.061, "c": 14.239}, "sites": [["Zn", "2a", 0, 0, 0], ["In", "4e", 0, 0, 0.3526], ["F", "4c", 0, 0.5, 0], ["F", "4e", 0, 0, 0.1398]], "relaxed_in": "r²SCAN", "starting_structure": "a calculated one from the Alexandria database"}, "values": {"r²SCAN_gap_without_the_coupling_eV": 2.86, "r²SCAN_gap_with_the_coupling_eV": 2.84, "valence_top_at": "near k = (0.4, 0, 0.04)", "conduction_bottom_at": "near k = (0.44, 0, 1)", "valence_spin_splitting_meV": 0, "valence_spin_splitting_coefficient_α_eV_Å": 0, "conduction_spin_splitting_meV": 0, "conduction_spin_splitting_coefficient_α_eV_Å": 0}, "ground_state": {"method": "r²SCAN", "program": "dft", "energy_above_hull_meV_per_atom": 107, "magnetic_order": "none"}, "notes_on_the_results": {"notes": ["Without the coupling, neither edge is a threefold level that lies clear of the other bands, so no split-off energy is given."]}, "run_times": {"this_property": ["r²SCAN+SOC single point with band energies (7 atoms, 72 k-points, with a search for the band edges over many further k-points): 5 s on 16 vCPUs (AMD EPYC)."]}}